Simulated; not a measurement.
{"molecule": "B(OMe)", "what": "The cross section and rate for the ionisation of methoxoboron by electrons, with its polarisability, in the gas", "formula": "CH3BO", "ligands": {"OMe": "methoxo"}, "about": "Each species is calculated as one molecule in vacuum, in its lowest form found. Molecules are chosen to fill series, and some have never been made.", "series": ["The ions of M(OMe), in the gas", "The ions of BX, in the gas", "The ions of BHₙ(OMe), in the gas", "The ions of BMeₙ(OMe), in the gas", "The ions of BClₙ(OMe), in the gas", "The ions of B(OMe)ₙ, in the gas"], "method": {"structure": "The lowest form found of the neutral, a singlet, from starts that the learned potential OrbMol-v2 proposed. It was relaxed in ωB97X-D3(BJ), in PySCF.", "cross_section": "The binary-encounter-Bethe (BEB) model of Kim and Rudd (Phys. Rev. A 50, 3954), a formula with no fitted constant, on the binding and kinetic energies of Hartree–Fock orbitals from PySCF 2.15.1. Those are in def2-TZVP. The level with the largest share (100%) of the orbital that ωB97X-D3(BJ)'s ion lacks is moved to ωB97M-V's vertical ionisation energy, as is any that lies above that, and the others keep Hartree–Fock's energies, which are often too deep. The rates depend strongly on those levels, so they're rougher than the peak. It's the total over all the ions that a collision gives, but leaves out excitation followed by autoionisation. Orbitals of like energies are listed together.", "on_G₀W₀'s_levels": "The same sum, on ωB97X-D3(BJ)'s orbitals in that basis, with their binding energies from PySCF's G₀W₀ (density-fitted, by analytic continuation), and with no level moved. Each estimates a band of the photoelectron spectrum, without spin–orbit coupling, though beyond about 20 eV a real band often breaks up into satellites. Levels that DFT puts deeper than 40 eV only keep DFT's energies, and are marked so. A level's make-up is Löwdin's, in the free atoms' orbitals.", "dipole_and_polarisability": "ωB97M-V without its VV10 term, in PySCF, with all electrons in x2c-TZVPPall and diffuse functions. The polarisability is the electronic part alone, from the dipole in small static fields."}, "checks_against_measurements": ["On 13 measured peak cross sections of main-group molecules (etchants, CO2 and halides of Si, Ga, Ge and Sn), BEB on Hartree–Fock's levels is off by a mean of 1.54 Å² (20.6%), and it misses the limits that were set beforehand (20% in values, 50% in their differences, and 85% of those with the right sign). Its mean signed error is -9.8%, and its largest is 3.71 Å². Its differences between related molecules are 38% off, and 10 of the 11 that are clearly not zero have the right sign. On those 13, BEB on G₀W₀'s levels is off by 22.7%, and misses the limits too. On 7 more (alcohols, oxides of nitrogen and C2H2), which are too few to judge, the two are off by 12.5% and 20.6%, or 16.1% and 19.5% with a rough value for SiMe4.", "The rates, and the cross sections away from the peak, aren't checked.", "On 240 measured photoelectron bands up to 20 eV, of 50 small closed-shell molecules with no metal (matched in order), G₀W₀ is off by a mean of 0.24 eV (1.6%) and at most 1.0 eV, which passes the limit of 3% that was set beforehand. On 58 measured first bands of closed shells, many with heavy atoms, G₀W₀ is off by a mean of 0.15 eV (1.3%) and at most 0.5 eV, which passes the limit of 3% that was set beforehand. Radicals' aren't checked.", "On 16 measured polarisabilities (of hydrides, halides, three metallocenes and OsO4), ωB97M-V is off by a mean of 0.31 Å³ (3.6%), which passes the limit of 6% that was set beforehand, as do its trends. It had no case like this one, so this counts as unchecked."], "vertical_ionisation_energy_eV": {"ωB97M-V": 9.39, "PBE0-D3(BJ)": 9.13, "r²SCAN-D4": 8.99, "B2GP-PLYP-D3(BJ)": 9.15, "CCSD(T)": 9.36}, "Hartree–Fock_orbitals_[binding_eV,kinetic_eV,electrons]": [[9.6, 25.5, 2, "moved to the ionisation energy"], [14.2, 47.7, 2], [14.6, 47.3, 2], [18.3, 38.5, 4], [20.4, 50.1, 2], [27.1, 44.2, 2], [38.7, 72.8, 2], [208.0, 297.0, 2], [308.1, 436.0, 2], [560.8, 794.3, 2]], "BEB_cross_section_Å²": {"10 eV": 0.107, "12 eV": 0.467, "15 eV": 0.987, "20 eV": 2.06, "30 eV": 3.9, "50 eV": 5.5, "70 eV": 5.91, "100 eV": 5.83, "200 eV": 4.72, "500 eV": 2.82, "1000 eV": 1.72}, "its_peak": {"eV": 78, "Å²": 5.93}, "BEB_rate_coefficient_for_Maxwellian_electrons_m³_per_s": {"kT = 2 eV": {"value": 2.1e-16, "with_the_methods'_highest_and_lowest_ionisation_energies": [2.1e-16, 2.7e-16]}, "kT = 3 eV": {"value": 1.4e-15, "with_the_methods'_highest_and_lowest_ionisation_energies": [1.4e-15, 1.7e-15]}, "kT = 5 eV": {"value": 8.2e-15, "with_the_methods'_highest_and_lowest_ionisation_energies": [8.2e-15, 9.2e-15]}, "kT = 10 eV": {"value": 4e-14, "with_the_methods'_highest_and_lowest_ionisation_energies": [4e-14, 4.3e-14]}}, "on_G₀W₀'s_levels": {"G₀W₀_levels_[binding_eV,kinetic_eV,electrons,make-up]": [[9.4, 27.4, 2, "66% B 2s, 25% B 2p"], [13.4, 49.9, 2, "55% O 2p"], [13.8, 50.3, 2, "51% O 2p, 20% H 1s"], [17.2, 37.1, 4, "42% C 2p, 32% O 2p"], [19.1, 50.1, 2, "44% O 2p, 25% C 2p"], [24.6, 46.5, 2, "37% C 2s, 27% O 2p"], [33.4, 73.3, 2, "66% O 2s"], [187.5, 296.3, 2, "100% B 1s", "DFT's"], [282.0, 435.6, 2, "99% C 1s", "DFT's"], [524.5, 793.7, 2, "100% O 1s", "DFT's"]], "BEB_cross_section_Å²": {"10 eV": 0.0974, "12 eV": 0.442, "15 eV": 1.03, "20 eV": 2.24, "30 eV": 4.21, "50 eV": 5.92, "70 eV": 6.34, "100 eV": 6.23, "200 eV": 5.03, "500 eV": 3.0, "1000 eV": 1.84}, "its_peak": {"eV": 78, "Å²": 6.36}, "BEB_rate_coefficient_for_Maxwellian_electrons_m³_per_s": {"kT = 2 eV": 2.1e-16, "kT = 3 eV": 1.5e-15, "kT = 5 eV": 8.7e-15, "kT = 10 eV": 4.3e-14}, "agreement": "Its first level, at 9.41 eV, is within 1% of ωB97M-V's vertical ionisation energy. Its peak is 7% above that on Hartree–Fock's levels, and its rate at kT = 3 eV is 2% above theirs."}, "in_ωB97M-V": {"dipole_moment_D": 3.97, "mean_polarisability_Å³": 5.65}, "atoms_in_ωB97X-D3(BJ)_Å": "B 0.000 0.000 0.000; C 1.708 -1.853 0.425; O 0.919 -0.674 0.596; H 2.757 -1.565 0.471; H 1.473 -2.538 1.238; H 1.484 -2.315 -0.535", "run_times": ["ωB97X-D3(BJ) relaxations of a neutral species, with its vibrations, and its single points in four functionals and with spin–orbit coupling, and its ions at that structure, its Hartree–Fock orbitals and its dipole in small fields, in PySCF (6 atoms): 178 s on 4 vCPUs (AMD EPYC).", "ωB97X-D3(BJ) single points of a neutral and its cation, with the neutral's Hartree–Fock orbitals and G0W0 levels, in PySCF (6 atoms): 10 s on 4 vCPUs (AMD EPYC)."]}